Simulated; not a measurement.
{"formula": "Mg2PoS", "space_group": "I-42d", "property": "effective masses", "method": {"name": "r²SCAN+rVV10 without spin–orbit coupling or phonons, as the bare bands' conductivity masses, averaged over each edge's carriers at 300 K", "program": "The DFT code and BoltzTraP2 26.3.1"}, "notes": ["A carrier's mass is the harmonic mean over directions.", "The distance to the next band is the least at one k-point, among the states within 0.1 eV of the edge.", "Spin–orbit coupling on its heavy atoms can change the masses markedly.", "The remaining notes are on the crystal's structure and ground state.", "Nearly all the compounds of Po from which the hull is built are copies of like elements' compounds, so a missing competing phase is likelier than usual.", "Without spin–orbit coupling, the gap in r²SCAN+rVV10 of a compound of Pb, Bi or Po can be far wider than the real one, as it is in PbTe and Bi₂Te₃.", "With spin–orbit coupling a gap in r²SCAN+rVV10 is usually too narrow, so it needn't be nearer the real one than the gap without."], "caution": "Some of these results are doubtful; see the notes after them.", "values": {"electron_mass_mₑ": 0.18, "electron_density_of_states_mass_mₑ": 0.18, "effective_density_of_conduction_states_at_300_K_per_cm3": 1.8e+18, "conduction_bottom_at": "Γ", "distance_to_the_next_conduction_band_eV": 0.55, "hole_mass_mₑ": 3.6, "hole_masses_by_direction_mₑ": {"in the ab plane": 5.0, "along c": 2.3}, "hole_density_of_states_mass_mₑ": 11, "effective_density_of_valence_states_at_300_K_per_cm3": 8.9e+20, "valence_top_at": "Γ", "distance_to_the_next_valence_band_eV": 0.02}, "structure": {"cell": {"a": 6.154, "c": 12.069}, "sites": [["Mg", "8d", 0.3035, 0.25, 0.125], ["Po", "4a", 0, 0, 0], ["S", "4b", 0, 0, 0.5]], "relaxed_in": "r²SCAN+rVV10", "starting_structure": "a guess, made by putting other elements into another crystal's structure, with its cell estimated from like compounds, by learned potentials and a fit to DFT's volumes"}, "ground_state": {"method": "r²SCAN+rVV10", "program": "dft", "energy_above_hull_meV_per_atom": 67, "magnetic_order": "none"}, "notes_on_the_results": {"on_the_method": {"known_error": "We have no test on bands as narrow as its holes', whose masses depend strongly on the functional, and whose real carriers often hop as small polarons."}}, "run_times": {"this_property": ["r²SCAN+rVV10 single point with band energies, 3 runs (8 atoms, 36 k-points): from 20 s (bands at 1 k-point) to 32 s (bands at 55 k-points) on 4 vCPUs (Intel Xeon), summing to 79 s.", "r²SCAN+rVV10 single point with band energies, 4 runs (8 atoms, 36 k-points): from 32 s (bands at 176 k-points) to 64 s (bands at 320 k-points) on 16 vCPUs (Intel Xeon), summing to 3.0 min.", "BoltzTraP2, band interpolation and Boltzmann transport (8 atoms, 4 bands, 479 irreducible k-points): 11 s on 4 vCPUs (Intel Xeon).", "Together these used 54 vCPU-minutes."]}}